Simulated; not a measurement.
{"formula": "Cs8Ta6O19", "space_group": "I4/m", "property": "orbital make-up of the electronic states", "method": {"name": "r²SCAN, with Löwdin's projections of the states", "program": "our DFT code", "known_error": "In our tests on 61 crystals, our DFT code and VASP agreed within 0.05 eV on a centre and 1 point on a share nine times in ten, but another choice of orbitals often changes a share by 10 to 60% of itself, and typically moves a centre by 0.1 eV, or by 0.3 for an early metal's d and 0.7 for a metal's p."}, "notes": ["Our DFT code projects the states on free atoms' orbitals, made orthogonal by Löwdin's method, and our own script averages over energy, so counts and shares are approximate.", "A shell's centre is the mean energy of the middle 80% of its filled states, over all its element's atoms, and its marks are the means around their 10% and 90% points. Its count includes its share of the bonds, so a formally empty shell has one too.", "What a shell has below the lowest energy that is counted, as in the 2s bands of N, O and F, is left out, so its count can be short.", "Energies are from the valence-band top, and states are counted down to −12 eV, or −17 for Cs 5p. A shell may have gaps between its marks, so its centre is a mean and needn't be a level. Weight in a distant band can pull a mark far out, and the centre too.", "The shares of the highest filled and the lowest empty state are means over any states that are degenerate with them. Those within 0.3 eV can differ, since a flatter band nearby can outweigh that state.", "The empty d shell of Cs isn't projected on, so the other atoms' shares take in part of that weight.", "These states are calculated without spin–orbit coupling, which would split Cs 5p and Ta 5d.", "The remaining notes are on the crystal's structure and ground state.", "In a wide-gap oxide of Ti, V, Nb, Ta, Mo or W, the gap in r²SCAN is typically 0 to 15% below the measured edge of absorption, by our tests."], "caution": "Some of these results are doubtful; see the notes after them.", "structure": {"cell": {"a": 9.955, "c": 14.011}, "sites": [["Cs", "16i", 0.0819, 0.2842, 0.3511], ["Ta", "4e", 0, 0, 0.167], ["Ta", "8h", 0.108, 0.2125, 0], ["O", "2a", 0, 0, 0], ["O", "4e", 0, 0, 0.2966], ["O", "8h", 0.0826, 0.7377, 0], ["O", "8h", 0.2039, 0.3671, 0], ["O", "16i", 0.0913, 0.1745, 0.1395]], "relaxed_in": "r²SCAN", "starting_structure": "a measured one from the Crystallography Open Database"}, "values": {"filled_shells": {"Cs 5p": {"electrons_per_atom": 5.9, "centre_eV": -7.04, "lower_mark_eV": -7.4, "upper_mark_eV": -6.4}, "Ta 5d": {"electrons_per_atom": 2.4, "centre_eV": -3.07, "lower_mark_eV": -4.6, "upper_mark_eV": -1.5}, "O 2p": {"electrons_per_atom": 5.0, "centre_eV": -1.84, "lower_mark_eV": -4.0, "upper_mark_eV": -0.4}}, "shares_within_0.3_eV_of_the_valence_band_top_percent": {"O 2p": 98, "the rest": 2}, "shares_within_0.3_eV_of_the_conduction_band_bottom_percent": {"Ta 5d": 5, "O 2p": 3, "the rest": 92}, "shares_of_the_highest_filled_state_percent": {"O 2p": 99, "the rest": 1}, "shares_of_the_lowest_empty_state_percent": {"Ta 5d": 4, "O 2p": 2, "the rest": 94}}, "ground_state": {"method": "r²SCAN", "program": "our DFT code", "energy_above_hull_meV_per_atom": 0, "magnetic_order": "none"}, "notes_on_the_results": {"notes": ["The highest energy at which Cs 5p holds most of the states is −6.68 eV, and the next band begins 2.05 eV above that.", "The rest of the states lies in shells that aren't named, such as most elements' outer s, or in no orbital, as between the atoms. At the conduction-band bottom it is so large that the named shells are a poor description. Most metals' empty p shells aren't projected on, so their neighbours' counts and shares take in part of that weight."]}, "run_times": {"this_property": ["Our DFT code, r²SCAN single point with density of states (33 atoms, 4×4×4 k-mesh, 8×8×8 k-mesh for the density of states): 75 s on 16 vCPUs (AMD EPYC)."]}}